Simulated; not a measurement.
{"formula": "C9H14N2O4Pt", "space_group": "P-1", "property": "orbital make-up of the electronic states", "method": {"name": "r²SCAN+rVV10, with Löwdin's projections of the states", "program": "our DFT code", "known_error": "In our tests on 61 crystals, our DFT code and VASP agreed within 0.05 eV on a centre and 1 point on a share nine times in ten, but another choice of orbitals often changes a share by 10 to 60% of itself, and typically moves a centre by 0.1 eV, or by 0.3 for an early metal's d and 0.7 for a metal's p."}, "notes": ["Our DFT code projects the states on free atoms' orbitals, made orthogonal by Löwdin's method, and our own script averages over energy, so counts and shares are approximate.", "A shell's centre is the mean energy of the middle 80% of its filled states, over all its element's atoms, and its marks are the means around their 10% and 90% points. Its count includes its share of the bonds, so a formally empty shell has one too.", "Energies are from the valence-band top, and states are counted down to −12 eV. A shell may have gaps between its marks, so its centre is a mean and needn't be a level. Weight in a distant band can pull a mark far out, and the centre too.", "The shares of the highest filled and the lowest empty state are means over any states that are degenerate with them. Those within 0.3 eV can differ, since a flatter band nearby can outweigh that state.", "The rest of the states lies in shells that aren't named, such as most elements' outer s, or in no orbital, as between the atoms. Most metals' empty p shells aren't projected on, so their neighbours' counts and shares take in part of that weight.", "These states are calculated without spin–orbit coupling, which would split Pt 5d.", "The remaining notes are on the crystal's structure and ground state.", "In a crystal of molecules, the gap in r²SCAN+rVV10 was typically 35 to 45% narrower than by G₀W₀ in our tests.", "With spin–orbit coupling a gap in r²SCAN+rVV10 is usually too narrow, so it needn't be nearer the real one than the gap without."], "caution": "Some of these results are doubtful; see the notes after them.", "values": {"filled_shells": {"N 2p": {"electrons_per_atom": 3.7, "centre_eV": -6.12, "lower_mark_eV": -9.9, "upper_mark_eV": -2.3}, "H 1s": {"electrons_per_atom": 0.7, "centre_eV": -5.59, "lower_mark_eV": -10.5, "upper_mark_eV": -2.4}, "Pt 5d": {"electrons_per_atom": 8.5, "centre_eV": -1.13, "lower_mark_eV": -5.6, "upper_mark_eV": -0.2}, "C 2p": {"electrons_per_atom": 2.7, "centre_eV": -5.38, "lower_mark_eV": -9.9, "upper_mark_eV": -2.4}, "O 2p": {"electrons_per_atom": 4.7, "centre_eV": -3.85, "lower_mark_eV": -7.8, "upper_mark_eV": -0.7}}, "shares_within_0.3_eV_of_the_valence_band_top_percent": {"Pt 5d": 64, "O 2p": 22, "C 2p": 4, "N 2p": 2, "H 1s": 1, "the rest": 7}, "shares_within_0.3_eV_of_the_conduction_band_bottom_percent": {"O 2p": 47, "C 2p": 45, "H 1s": 1, "Pt 5d": 1, "the rest": 6}, "shares_of_the_highest_filled_state_percent": {"O 2p": 46, "Pt 5d": 37, "C 2p": 8, "N 2p": 3, "H 1s": 1, "the rest": 5}, "shares_of_the_lowest_empty_state_percent": {"C 2p": 45, "O 2p": 44, "H 1s": 3, "Pt 5d": 1, "the rest": 7}}, "structure": {"cell": {"a": 7.072, "b": 7.532, "c": 10.019, "alpha": 94.56, "beta": 106.55, "gamma": 100.56}, "sites": [["N", "2i", 0.0837, 0.3444, 0.1893], ["N", "2i", 0.34, 0.1046, 0.2312], ["H", "2i", 0.0082, 0.4353, 0.1374], ["H", "2i", 0.0299, 0.2215, 0.4832], ["H", "2i", 0.0882, 0.8934, 0.1302], ["H", "2i", 0.1059, 0.0506, 0.7051], ["H", "2i", 0.1088, 0.5002, 0.38], ["H", "2i", 0.1565, 0.8789, 0.9102], ["H", "2i", 0.181, 0.755, 0.7604], ["H", "2i", 0.1936, 0.0676, 0.5086], ["H", "2i", 0.2173, 0.8706, 0.3054], ["H", "2i", 0.3228, 0.5488, 0.3172], ["H", "2i", 0.3822, 0.3824, 0.5295], ["H", "2i", 0.4349, 0.0283, 0.2066], ["H", "2i", 0.4297, 0.6821, 0.6414], ["H", "2i", 0.5075, 0.1278, 0.4455], ["Pt", "2i", 0.2642, 0.2661, 0.0811], ["C", "2i", 0.0174, 0.0575, 0.2907], ["C", "2i", 0.0752, 0.8117, 0.8032], ["C", "2i", 0.1303, 0.1597, 0.4379], ["C", "2i", 0.1617, 0.9675, 0.2361], ["C", "2i", 0.2084, 0.4402, 0.3323], ["C", "2i", 0.2742, 0.3934, 0.8259], ["C", "2i", 0.3003, 0.3076, 0.4251], ["C", "2i", 0.4178, 0.2581, 0.8525], ["C", "2i", 0.446, 0.2176, 0.371], ["O", "2i", 0.1934, 0.4226, 0.9251], ["O", "2i", 0.2378, 0.4601, 0.7167], ["O", "2i", 0.4431, 0.1925, 0.9696], ["O", "2i", 0.4934, 0.2147, 0.7618]], "relaxed_in": "r²SCAN+rVV10", "starting_structure": "a measured one from the Crystallography Open Database"}, "ground_state": {"method": "r²SCAN+rVV10", "program": "our DFT code", "energy_above_hull_meV_per_atom": 160, "magnetic_order": "none"}, "notes_on_the_results": {"notes": ["What a shell has below the lowest energy that is counted, as in the 2s bands of N, O and F, is left out, so its count can be short. That limit may run through a band here, so the marks and centres of H 1s may depend on it.", "The remaining notes are on the crystal's structure and ground state.", "Its volume ends 5% smaller than in the measured structure from which it began. The calculation leaves out thermal and zero-point expansion."]}, "run_times": {"this_property": ["Our DFT code, r²SCAN+rVV10 single point with density of states (60 atoms, 48 k-points, 432-point k-mesh for the density of states): 3.2 min on 16 vCPUs (Intel Xeon)."]}}